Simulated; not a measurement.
{"formula": "Y5AgAu4", "space_group": "P4/mmm", "property": "optical response and colour of a metal", "method": {"name": "r²SCAN", "program": "dft", "known_error": "In our tests on 21 metals, its reflectance near 633 nm missed the measured one by 4 percentage points in the median, but by 19 to 28 in copper, TiN and AuAl₂, and in an earlier test by 38 in VN."}, "notes": ["The spectrum is that of independent particles, without local fields or spin–orbit coupling. The free electrons' damping isn't calculated, but taken as 0.1 eV. The transitions between bands are smeared by 0.1 eV, and their lifetimes, which would smooth peaks and dips, are left out.", "A reflectance is a flat surface's at normal incidence, and the colour is that of its mirror reflection in daylight. They and ε are means over polarisations. The film is free-standing and has that mean ε, and the sunlight is AM1.5G. The sphere is far smaller than the wavelength, and a value for a range is a mean over photon energy. The dip is the lowest clear local minimum from 390 to 750 nm, and its place is only rough.", "r²SCAN puts the filled d bands of Au too high, so any transitions from them begin too low, in a true metal by some tenths of an eV.", "The lowest plasmon is taken as the first energy at which ε₁ rises through zero with an ε₂ under 2, or under 5 if that zero is sharp. The strongest peak of energy loss can lie far higher. Over 8 eV ε₁ often grazes zero, so the plasmon can be many eV wide, and another zero could have counted. Its energy hasn't been tested against measurement."], "values": {"unscreened_plasma_energy_of_free_electrons_eV": 5.11, "least_unscreened_plasma_energy_over_polarisations_eV": 4.74, "polarisation_of_plasmon_and_onset": "across c", "lowest_plasmon_eV": 11.11, "interband_onset_eV": null, "reflectance_percent": {"450 nm": 31, "550 nm": 34, "633 nm": 52, "650 nm": 56}, "permittivity_at_633_nm": {"ε1": -3.6, "ε2": 5.3}, "dip_in_reflectance": {"wavelength_nm": 410, "reflectance_percent": 29}, "interband_ε2": {"0.5 eV": 51, "0.75 eV": 49, "1 eV": 28, "1.25 eV": 11, "1.5 eV": 5.8, "2 eV": 4.9, "3 eV": 6.2, "5 eV": 6.5}, "plasmonic_quality_−ε1/ε2_at_633_nm": 0.69, "colour_CIELAB": {"L*": 67, "a*": 10, "b*": 8, "C*": 13}, "sunlight_absorbed_by_an_opaque_piece_percent": 38, "daylight_through_a_10_nm_film_percent": 56, "width_of_hyperbolic_range_eV": 0.0, "absorption_of_a_small_sphere_in_water_um2_per_um3": {"400 to 700 nm": 31, "700 to 1350 nm": 6.4}, "mean_interband_ε2_from_800_to_2500_nm": 28}, "structure": {"cell": {"a": 3.597, "c": 17.937}, "sites": [["Y", "1a", 0, 0, 0], ["Y", "2g", 0, 0, 0.1986], ["Y", "2g", 0, 0, 0.3968], ["Ag", "1d", 0.5, 0.5, 0.5], ["Au", "2h", 0.5, 0.5, 0.0999], ["Au", "2h", 0.5, 0.5, 0.3005]], "relaxed_in": "r²SCAN", "starting_structure": "a calculated one from the Alexandria database"}, "ground_state": {"method": "r²SCAN", "program": "dft", "energy_above_hull_meV_per_atom": 29, "magnetic_order": "none"}, "notes_on_the_results": {"notes": ["The free electrons' plasma energy is 5.11 eV (5.3 across c and 4.7 along c). The plasmon is given for light polarised across c, where the crystal conducts best. That polarisation's ε₁ first rises through zero at 2.28 eV, but with an ε₂ of 6.1 that is too damped to count as a plasmon. The lowest zero that is sharp, or has little loss, is the plasmon at 11.11 eV.", "Up to 8 eV, the mean ε₂ of the transitions between bands has local peaks of 8.7 at 3.8 eV and 7.7 at 5.7 eV. For light polarised across c, the ε₂ of the transitions between bands is already over 1 at 0.3 eV, the lowest energy that is looked at, so no onset is given. A clear window, in which it stays under 1 just above the plasmon, is looked for only where the plasmon lies under 5 eV.", "Between 0.5 and 5 eV, a small sphere of it in water absorbs with its most prominent peak at 2.00 eV, where its cross-section for each volume is 41 μm² per μm³ and ε is −3.2 + 5.1i. By 5 eV that cross-section has risen further, to 63. The sphere's plasmon needs ε₁ near −3.5 and a small ε₂.", "From 4.94 eV to 5.05 eV, ε₁ is negative for one polarisation and positive for another, and that is the widest of several such stretches. But to count as hyperbolic it has to be larger in size than ε₂ in both, and no such range is 0.05 eV wide. Within that stretch it comes nearest at 5.00 eV, where ε is −0.11 + 6.6i across c and 0.37 + 6.5i along c."]}, "run_times": {"this_property": ["r²SCAN single point with independent-particle optics (10 atoms, 288 k-points, 171 bands, k·p interpolation between the k-points): 2.2 min on 4 vCPUs (AMD EPYC)."]}}